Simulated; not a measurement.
{"formula": "MgCd4S5", "space_group": "R3m", "property": "point defect", "of": {"defect": "S on Cd's site", "site": ["Cd", "3a", 0, 0, 0.398]}, "method": {"name": "r²SCAN+rVV10 supercell at one k-point, searched from several starting structures in PBEsol, corrected for its size, and set against HSE06's band edges", "program": "VASP 6.6.1, with our DFT code for the band edges and the permittivity, and pydefect 0.10.1 for the correction", "known_error": "This sort of defect wasn't checked systematically, but donors' levels deeper than 0.1 eV were 0.4 eV from measured ones on average, and anion vacancies' 0.6 eV; formation energies were 0.5 eV off for Schottky and Frenkel pairs, nearly all in halides, and a like calculation of neutral oxygen vacancies was 0.8 eV off."}, "notes": ["Charges from +4 to −2 were calculated, in a supercell of 70 atoms whose images lie 10.9 Å apart. There, at one mean-value k-point, away from Γ, VASP relaxed 24 defect structures with PBEsol, and then, with r²SCAN+rVV10, the best at each charge that the defect held. A relaxation stops, often at its first step in the second functional, once it is predicted to gain under 4 meV more in the first or 8 meV in the second, and that gain is counted. One that runs out of steps may have up to 50 meV left. The size correction (after Kumagai and Oba) uses a static permittivity of 8.2 to 8.3 by axis. Of three sites it is on the one that is lowest at a charge of +4, by 0.22 and 0.31 eV in PBEsol. Its other charges were started only there, and on another site its levels may differ. Of the four sites that Cd has, only three were calculated.", "The remaining notes are on the crystal's structure and ground state.", "The gap in r²SCAN+rVV10 is typically 20 to 30% too narrow, by our tests."], "caution": "Some of these results are doubtful; see the notes after them.", "structure": {"cell": {"a": 4.108, "c": 50.325}, "sites": [["Mg", "3a", 0, 0, 0], ["Cd", "3a", 0, 0, 0.2], ["Cd", "3a", 0, 0, 0.398], ["Cd", "3a", 0, 0, 0.6008], ["Cd", "3a", 0, 0, 0.7991], ["S", "3a", 0, 0, 0.1497], ["S", "3a", 0, 0, 0.3476], ["S", "3a", 0, 0, 0.5506], ["S", "3a", 0, 0, 0.7488], ["S", "3a", 0, 0, 0.9515]], "relaxed_in": "r²SCAN+rVV10", "starting_structure": "a calculated one from the Alexandria database"}, "values": {"host_band_gap_eV": 2.39, "stable_charges": [2, 1, 0, -2], "transition_levels": [{"charges": "+2/+1", "above_valence_band_eV": 0.14, "below_conduction_band_eV": 2.25}, {"charges": "+1/0", "above_valence_band_eV": 0.6, "below_conduction_band_eV": 1.79}, {"charges": "0/-2", "above_valence_band_eV": 1.61, "below_conduction_band_eV": 0.78}], "formation_energy_with_fermi_level_at_valence_band_top_eV": {"+2": 1.35, "+1": 1.49, "0": 2.09, "-1": 3.83, "-2": 5.31}, "formation_energy_with_fermi_level_in_mid_gap_eV": 2.09, "growth_for_these_energies": {"favours_the_defect": "most", "chemical_potentials_from_elements_at_0_K_eV": {"S": -0.01, "Cd": -1.56}, "in_equilibrium_with": ["the phases into which the crystal would decompose, in its place", "solid CdS from the Materials Project", "solid MgS₂ (structure by analogy)"]}, "opposite_growth": {"chemical_potentials_from_elements_at_0_K_eV": {"S": -1.57, "Cd": 0.0}, "in_equilibrium_with": ["the phases into which the crystal would decompose, in its place", "elemental Cd", "solid MgS from the Materials Project"], "adds_to_formation_energy_eV": 3.11}, "unpaired_electrons": {"+2": 0, "+1": 1, "0": 0, "-2": 0}, "capture_of_a_carrier": {"charge_before": -2, "captures": "hole", "zero_phonon_line_eV": 1.48, "relaxation_energy_eV": 0.43, "mean_phonon_energy_meV": 27, "huang_rhys_factor": 15.9, "classical_barrier_to_nonradiative_capture_eV": 0.66, "emission_peak_if_radiative_eV": 1.06, "emission_width_at_300_K_eV": 0.36}}, "ground_state": {"method": "r²SCAN+rVV10", "program": "our DFT code", "energy_above_hull_meV_per_atom": 16, "magnetic_order": "none"}, "notes_on_the_results": {"notes": ["Aligned by the mean electrostatic potential, HSE06's valence-band top lies 0.38 eV below r²SCAN+rVV10's, and its conduction-band bottom 0.24 eV above r²SCAN+rVV10's, whose gap is 1.77 eV with the supercell's settings. Unless it is said below, a deep level stays put while those edges move, so its depth changes by that edge's shift.", "The level (0/−2) takes more than one electron at once (negative U), and there the charge −1 lies 0.13 eV higher.", "At a charge of +2, it has 4 S at 2.04 to 2.71 Å, where Cd had 4 S at 2.53 Å. At a charge of +1, with one unpaired electron and 76% of the atoms' spin on three S, it has 2 S at 2.11 Å, where Cd had 4 S at 2.53 Å (of which 2 S are now 2.87 to 2.97 Å away), and lies 0.5 Å off the site. At a charge of 0, it has 3 S at 2.22 to 2.66 Å, where Cd had 4 S at 2.53 Å (of which 1 S is now 3.31 Å away), and lies 0.9 Å off the site. At a charge of −2, it has 1 S at 2.16 Å and 2 Mg at 2.50 Å, where Cd had 4 S at 2.53 Å (of which 3 S are now 2.93 to 3.60 Å away), and lies 1.8 Å off the site, and one S atom has moved 1.0 Å away from the defect's site.", "These energies put the crystal 16 meV per atom above its competing phases of other formulas, which is within the functional's error, so it is taken as level with them, which narrows the chemical potentials' range or fixes them.", "At a charge of −2 the defect can capture a hole from the valence-band top, which frees 1.48 eV. The atoms then move, by 3.8 amu^½ Å in mass-weighted distance, and give 0.43 eV to phonons, so the emission peaks at 1.06 eV. Of that relaxation, 0.10 eV is the correction for the cell's size, mostly for the ions' polarisation beyond it. The motion and its forces are only those within the cell. By the forces that set off that motion, the phonons' mean energy is 27 meV, and so the Huang–Rhys factor is 16. That makes the band 0.25 eV wide at half its height in the cold, and 0.36 eV at 300 K. The two states' parabolas cross 0.66 eV up, which is the classical barrier to capture without light. Any error in HSE06's gap passes into these energies. This capture is at the level (−1/−2), 1.48 eV above the valence-band top and 0.90 eV below the conduction-band bottom. That isn't among the levels above, since the state at a charge of −1 misses being stable by 0.13 eV where it comes nearest. In that state, with one unpaired electron and 50% of the atoms' spin on one S, it has 2 S at 2.12 to 2.66 Å, where Cd had 4 S at 2.53 Å (of which 2 S are now 3.53 Å away), and lies 1.7 Å off the site. Stiff modes rule the phonons' mean energy, so the Huang–Rhys factor is a lower bound. In our tests in GaN, this method's emission peaks were 0.15 to 0.9 eV too low.", "That near the valence-band top, and at so high a charge, (+2/+1) may not lie in the gap at all, given the error of the correction for the cell's size.", "The level (+2/+1) lies inside r²SCAN's own valence band, and would leave the gap if it moved with that edge to HSE06's. Places off the site weren't searched at a charge of +4, and so small an ion may lie lower at one. Only the nearest neighbours are listed, so longer bonds may be left out."]}, "run_times": {"this_property": ["Our DFT code, r²SCAN single point, 2 runs (10 atoms): 7 s (49 k-points) and 14 s (196 k-points) on 4 vCPUs (AMD EPYC).", "Our DFT code, r²SCAN single point with band energies, 3 runs (10 atoms): from 8 s (49 k-points, bands at 3 k-points) to 14 s (49 k-points, bands at 28 k-points) on 4 vCPUs (AMD EPYC), summing to 35 s.", "Our DFT code, HSE06 single point (10 atoms, 49 k-points): 30 s on 16 vCPUs (AMD EPYC).", "Our DFT code, r²SCAN DFPT Γ-point phonons, permittivity and Born charges with their ground state (10 atoms, 100 k-points, further k-points of its own for the field's response): 67 s on 16 vCPUs (AMD EPYC).", "pydefect, finite-size charge corrections, 25 runs: 2 to 3 s each on 4 vCPUs, summing to 64 s.", "Its runs, timed or not, include those on the perfect crystal, and any on an element, but not those behind its hull of competing phases."]}}